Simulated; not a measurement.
{"formula": "Ta2Ni3Pt4", "space_group": "C2/m", "property": "optical response and colour of a metal", "method": {"name": "r²SCAN", "program": "dft", "known_error": "In our tests on 21 metals, its reflectance near 633 nm missed the measured one by 4 percentage points in the median, but by 19 to 28 in copper, TiN and AuAl₂, and in an earlier test by 38 in VN."}, "notes": ["The spectrum is that of independent particles, without local fields or spin–orbit coupling. The free electrons' damping isn't calculated, but taken as 0.1 eV. The transitions between bands are smeared by 0.1 eV, and their lifetimes, which would smooth peaks and dips, are left out.", "A reflectance is a flat surface's at normal incidence, and the colour is that of its mirror reflection in daylight. They and ε are means over polarisations. The film is free-standing and has that mean ε, and the sunlight is AM1.5G. The sphere is far smaller than the wavelength, and a value for a range is a mean over photon energy. The dip is the lowest clear local minimum from 390 to 750 nm, and its place is only rough.", "The lowest plasmon is taken as the first energy at which ε₁ rises through zero with an ε₂ under 2, or under 5 if that zero is sharp."], "structure": {"cell": {"a": 8.695, "b": 3.841, "c": 8.045, "beta": 109.58}, "sites": [["Ta", "4i", 0.3258, 0, 0.7666], ["Ni", "2a", 0, 0, 0], ["Ni", "4i", 0.3349, 0, 0.449], ["Pt", "4i", 0.0122, 0, 0.3371], ["Pt", "4i", 0.3368, 0, 0.1115]], "relaxed_in": "r²SCAN", "starting_structure": "a calculated one from the Alexandria database"}, "values": {"unscreened_plasma_energy_of_free_electrons_eV": 3.36, "least_unscreened_plasma_energy_over_polarisations_eV": 2.77, "polarisation_of_plasmon_and_onset": "in the direction in which the crystal conducts best", "lowest_plasmon_eV": null, "interband_onset_eV": null, "reflectance_percent": {"450 nm": 56, "550 nm": 55, "633 nm": 54, "650 nm": 54}, "permittivity_at_633_nm": {"ε1": 9.9, "ε2": 27}, "dip_in_reflectance": {"wavelength_nm": 660, "reflectance_percent": 54}, "interband_ε2": {"0.5 eV": 66, "0.75 eV": 40, "1 eV": 33, "1.25 eV": 32, "1.5 eV": 31, "2 eV": 27, "3 eV": 23, "5 eV": 9.0}, "colour_CIELAB": {"L*": 79, "a*": 0, "b*": -1, "C*": 1}, "sunlight_absorbed_by_an_opaque_piece_percent": 42, "daylight_through_a_10_nm_film_percent": 16, "width_of_hyperbolic_range_eV": 0.0, "absorption_of_a_small_sphere_in_water_um2_per_um3": {"400 to 700 nm": 8.7, "700 to 1350 nm": 4.0}, "mean_interband_ε2_from_800_to_2500_nm": 38}, "ground_state": {"method": "r²SCAN", "program": "dft", "energy_above_hull_meV_per_atom": 52, "magnetic_order": "none"}, "notes_on_the_results": {"notes": ["The free electrons' plasma energy is 3.36 eV (3.6 at 6° from c, 3.6 along b and 2.8 nearly perpendicular to the bc plane). The plasmon is given for light polarised in the direction in which the crystal conducts best. That polarisation's ε₁ first rises through zero at 0.72 eV, but with an ε₂ of 41 that is too damped to count as a plasmon. That polarisation has no plasmon up to 24 eV.", "For light polarised in the direction in which the crystal conducts best, the ε₂ of the transitions between bands is already over 1 at 0.3 eV, the lowest energy that is looked at, so no onset is given.", "At 633 nm, depending on the polarisation, the reflectance runs from 52 to 57%, a contrast of 6 points by the unrounded values.", "The absorption of a small sphere of it in water has no strong, clear peak between 0.5 and 5 eV, but rises to 59 μm² per μm³ by 5 eV. The sphere's plasmon needs ε₁ near −3.5 and a small ε₂.", "From 2.69 eV to 3.60 eV, ε₁ is negative for one polarisation and positive for another, and that is the widest of several such stretches. But to count as hyperbolic it has to be larger in size than ε₂ in both, and no such range is 0.05 eV wide. Within that stretch it comes nearest at 3.33 eV, where ε is −4.2 + 25i perpendicular to the ab plane and 4.3 + 26i along a."]}, "run_times": {"this_property": ["r²SCAN single point with independent-particle optics (9 atoms, 540 k-points, 163 bands, k·p interpolation between the k-points): 4.0 min on 4 vCPUs (AMD EPYC)."]}}